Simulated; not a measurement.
{"formula": "Tl2SrMnF6", "space_group": "Pmmn", "property": "magnetic ground state among collinear orders", "method": {"name": "r²SCAN+U (U = 1.7 eV on Mn)", "program": "dft", "known_error": "On oxides and halides with a U in our tests, it told rightly whether a magnet has a net moment or is an antiferromagnet in 158 of 184, missed measured ordered moments by 0.3 μB on average, and gave an order to 10 of 11 that really have none. Its competing phases and elements may have used any of our builds. Put on one zero, their energies agreed within 0.13 meV per atom in nine of ten, but about one magnetic run in fifty ended in another state."}, "notes": ["The moments are spins alone, and a site's is that within a sphere whose radius is about 0.4 of its atom's shortest bond.", "A label such as F3 counts that element's sites, in the structure's order.", "The values with spin–orbit coupling rest on a further run, with no atom moved and the spins started along c. All the others leave it out.", "In our tests on five chlorides and bromides, the gap in r²SCAN with a U was up to 1.5 eV too narrow. We have tested no fluoride, whose gap may be several eV too narrow.", "With spin–orbit coupling a gap in r²SCAN+U is usually too narrow, so it needn't be nearer the real one than the gap without."], "caution": "Some of these results are doubtful; see the notes after them.", "values": {"magnetic_order": "ferromagnetic", "kind_of_order_is_decided_in_this_method": false, "net_moment_μB_per_formula_unit": 5.0, "magnetisation_T": 0.32, "site_moments_μB": {"Mn": 4.23, "F3": 0.03}, "with_spin_orbit": {"sizes_of_spin_moments_μB": {"Mn": 4.23}, "net_spin_moment_μB_per_formula_unit": 5.0}, "without_it_on_the_same_k_points": {"sizes_of_spin_moments_μB": {"Mn": 4.24}, "net_spin_moment_μB_per_formula_unit": 5.0}, "list_of_orders": [{"order": "spins opposed in all of the Mn–Mn pairs at 6.14 Å, half at 6.20 Å, half at 6.47 Å and none at 6.60 Å", "energy_meV_per_magnetic_atom": -0.2}, {"order": "spins opposed in none of the Mn–Mn pairs at 6.14 Å, all at 6.20 Å, none at 6.47 Å and all at 6.60 Å", "energy_meV_per_magnetic_atom": -0.2}, {"order": "spins opposed in none of the Mn–Mn pairs at 6.14 Å, half at 6.20 Å, half at 6.47 Å and all at 6.60 Å", "energy_meV_per_magnetic_atom": -0.2}, {"order": "spins opposed in none of the Mn–Mn pairs at 6.14 Å, none at 6.20 Å, all at 6.47 Å and all at 6.60 Å", "energy_meV_per_magnetic_atom": -0.1}, {"order": "parallel spins", "energy_meV_per_magnetic_atom": 0}]}, "structure": {"origin_choice": 2, "cell": {"a": 6.142, "b": 8.892, "c": 6.599}, "sites": [["Tl", "4e", 0.25, 0.0298, 0.2029], ["Sr", "2a", 0.25, 0.25, 0.7171], ["Mn", "2b", 0.25, 0.75, 0.7697], ["F", "4e", 0.25, 0.5122, 0.7984], ["F", "4f", 0.0062, 0.25, 0.008], ["F", "4f", 0.4981, 0.25, 0.4426]], "relaxed_in": "r²SCAN+U (U = 1.7 eV on Mn)", "starting_structure": "a calculated one from the Alexandria database"}, "ground_state": {"method": "r²SCAN+U", "program": "dft", "energy_above_hull_meV_per_atom": 56}, "notes_on_the_results": {"notes": ["By their coarse meshes of k-points, the list's energies can be several meV off.", "The lowest orders that were compared lie within 1 meV per magnetic atom of each other, so in this method the crystal would order only below about 10 K, if at all, unless other pairs of spins couple more strongly.", "The magnetic order is undecided, since the lowest states are too close to rank with confidence. One of them has opposed spins and no net moment, and the values are for another.", "No state is clearly lower than this one, of those found from eight collinear starts. The list's distances and energies, per Mn, are from rougher runs with fewer k-points, on the structure relaxed from parallel spins. With the two compared states relaxed and with the full k-points, the lowest of them lies 0.1 meV per Mn below this state, which is too little to count. In the rougher runs, an opposed order at −0.2 meV per Mn has a gap in r²SCAN+U that is 0.09 eV wider than parallel spins'. The list leaves out further states, from −0.1 up."]}}